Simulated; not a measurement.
{"formula": "ZrMoZn", "space_group": "R-3m", "property": "magnetic ground state among collinear orders", "method": {"name": "r²SCAN", "program": "dft", "known_error": "On metals with no moment on V to Ni or in an f shell in our tests, it told rightly whether a magnet has a net moment or is an antiferromagnet in 4 of 7, gave moments to 7 of 18 that have no magnetic order, and made weak magnets' moments several times too large. Its competing phases and elements may have used any of our builds. Put on one zero, their energies agreed within 0.13 meV per atom in nine of ten, but about one magnetic run in fifty ended in another state."}, "notes": ["The moments are spins alone, and a site's is that within a sphere whose radius is about 0.4 of its atom's shortest bond.", "A label such as Zr1 counts that element's sites, in the structure's order.", "r²SCAN can give a metal moments that are too large, or that the real one lacks, and can choose the wrong order."], "caution": "Some of these results are doubtful; see the notes after them.", "structure": {"cell": {"a": 5.333, "c": 38.497}, "sites": [["Zr", "6c", 0, 0, 0.2367], ["Zr", "6c", 0, 0, 0.3207], ["Zr", "6c", 0, 0, 0.4577], ["Mo", "3a", 0, 0, 0], ["Mo", "6c", 0, 0, 0.1118], ["Mo", "9d", 0.5, 0, 0.5], ["Zn", "18h", 0.1617, 0.8383, 0.6111]], "relaxed_in": "r²SCAN", "starting_structure": "a calculated one from the Alexandria database"}, "values": {"magnetic_order": "antiferromagnetic", "kind_of_order_is_decided_in_this_method": true, "net_moment_μB_per_formula_unit": 0.0, "site_moments_μB": {"Zr1": [0.18, -0.18], "Zr2": [0.49, -0.49], "Mo1": [0.72, -0.72], "Mo2": [0.04, -0.04]}, "list_of_orders": [{"order": "spins opposed in all of the Mo1–Zr2 pairs at 3.12 Å, none of the Zr2–Zr2 pairs at 3.23 Å and none of the Zr1–Zr1 pairs at 6.21 Å", "energy_meV_per_magnetic_atom": 0}, {"order": "the ground state's order (spins opposed in all of the Mo1–Zr2 pairs at 3.12 Å, none of the Zr2–Zr2 pairs at 3.23 Å and all of the Zr1–Zr1 pairs at 6.21 Å)", "energy_meV_per_magnetic_atom": 0.2}, {"order": "spins opposed in 2/3 of the Zr2–Zr2 pairs at 3.23 Å and 2/3 of the Zr1–Zr1 pairs at 6.21 Å (no moment on Mo)", "energy_meV_per_magnetic_atom": 5.8}]}, "ground_state": {"method": "r²SCAN", "program": "dft", "energy_above_hull_meV_per_atom": 84}, "notes_on_the_results": {"notes": ["By their coarse meshes of k-points, the list's energies can be several meV off.", "Spins are opposed in all of the Mo1–Zr2 pairs at 3.12 Å and in none of the Zr2–Zr2 pairs at 3.23 Å.", "This is the lowest state found from ten collinear starts. The list's distances and energies, per magnetic atom, are from rougher runs with fewer k-points, on the structure relaxed from parallel spins. With the full k-points, and relaxed only where that promised a gain, this state lies 1.1 meV per magnetic atom below the state that parallel spins led to. Relaxing this order promised next to no gain, so its structure is the one to which the parallel start relaxed. The order that is lowest in the list ends 1.1 meV per magnetic atom above this one. Some spins of a parallel start turned over by themselves, so there is no relaxed parallel state to compare with. The list leaves out further states, from +6.0 up. The atoms that count as magnetic here are 1/3 of the Zr and 1/6 of the Mo."]}}